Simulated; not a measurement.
{"material": "amorphous SiO₂/largely crystalline HfO₂ with an oxide layer of 75% C and 25% Dy", "family": "dipole layers between amorphous silica and largely crystalline hafnia", "design": {"dopant": "Dy", "codopant": "C", "share": 75}, "added_cations_1e14_per_cm2": {"C": 5.44, "Dy": 1.81}, "method": "Learned potentials made this structure. NEP89 quenched the two films, and PET-MAD relaxed them, and then, with every mass set to 25 u, melted the middle of the stack at 5000 K, held it at 3200 K for 4.5 ps, cooled it to 1400 K in 9 ps and then to 100 K, and relaxed it. r²SCAN in our DFT code at 500 eV (PAW, Γ point, dipole correction) then relaxed it for up to 12 steps, towards 0.12 eV/Å. Atoms tagged 0 stayed where the potentials put them, and those tagged 2 moved as one body. The undoped stacks' and crystalline oxides' values were calculated beforehand in our DFT code, with the same PAW files. A threshold shift is the vacuum step of a blank, which is the same stack with a layer of HfO₂, less this stack's. The learned potential is poor for open 4f shells, so it melted Y in place of Dy, and only the DFT relaxation tells the two apart. There Dy is trivalent, with its 4f electrons held in the core, so their levels are left out of the gap. In trials with C alone, no chain of bonds joined the silica to the hafnia in 12 of 16 cells. The shift of such a cell is that of two separate faces with the oxide between them, and not of a bonded gate stack. About half of the carbon was free CO₂.", "check_against_measurements": "This method missed its check: for six elements, differences between mean shifts were 0.32 V off, where 0.25 was allowed and predicting no change gives 0.44. That supports a large change's direction, and not its size. The other quantities are unchecked. No measured shift was compared for C. Measured with Dy alone, in other stacks: about −0.25 V from a 1 nm cap, of which an unknown share reached the interface (Van Elshocht et al., Journal of Vacuum Science and Technology B 27, 209, 2009).", "limits": "There is no silicon channel, gate metal or fixed charge, and the layer was put at the interface by hand. The potentials have no explicit long-range electrostatics. PET-MAD's energies favour large dipoles more than r²SCAN's do, so it probably exaggerates differences between layers. The slab's free faces can set its gap. The melt's height is fixed by an assumed volume for each oxide, which the added thickness mostly repeats.", "note": "This is one small glass. Its step scatters from glass to glass by 0.6 to 1.2 V, depending on the layer, so only the mean of many is a prediction. A state's shares are as our DFT code divides it among the atoms, and another division would give other shares.", "caution": "Some of these results are doubtful; see the notes after them.", "zero_of_the_shifts": "The blank only adds HfO₂ to HfO₂, which should shift nothing, yet its vacuum step lies 0.26 ± 0.05 V from that of the stack with no layer, for an unknown cause. So the zero of these shifts is unsure by about that much, and those from the blank were mostly more negative than the measured ones.", "r2SCAN": {"vacuum_step_hafnia_less_silica_eV": -2.987, "slab_gap_eV": 3.102, "highest_filled_state_shares": {"O": 0.95, "Si": 0.04, "Hf": 0.0, "Dy": 0.01, "C": 0.0}, "lowest_empty_state_shares": {"O": 0.4, "Si": 0.0, "Hf": 0.6, "Dy": 0.0, "C": 0.0}, "threshold_shift_V": 1.636, "largest_force_left_eV_per_angstrom": 0.661, "dopants": {"C": {"effective_coordination_number": 2.13, "oxygen_bond_angstrom": 1.179, "share_of_its_oxygens_on_Si": 0.0, "share_of_its_oxygens_on_Hf": 0.23}, "Dy": {"effective_coordination_number": 4.94, "oxygen_bond_angstrom": 2.24, "share_of_its_oxygens_on_Si": 0.5, "share_of_its_oxygens_on_Hf": 0.3}}, "Si_O_Si_bridges": 46, "oxygens_on_one_Si": 4, "O_O_bonds": 0}, "structure_from_the_learned_potentials": {"cell_angstrom": [10.5, 10.5, 30.0], "elements": "O O O O Si O O Si O Si O Si O O O O O Si Si O O Si Si Si O Si O O O Si O O O Si Si O O O Si O Si O O Si O Si O O Si O O O O O Si O O O O O O Si O Si Si O O O Si O O Si O O Hf O O O O O Hf O Hf Hf O O O Hf Hf O Hf Hf O O Hf Hf O O O O O O O O O Hf O O Hf Hf O O O O O O O Hf O O O Hf Hf Hf O Hf Hf O O O Hf O O O Hf O O O Hf O Hf O Hf O O O O O Dy O O O C O C C O O O C O C C O O Dy O", "tags": "11101010110011101010101001111111010100000111000000000001100111001111000111221212221211212222211111112212122121221211212111211122221221122111212211111111111111111111111", "positions_angstrom": [[3.069, 5.565, 11.724], [8.065, 8.071, 9.991], [1.689, 2.566, 11.978], [5.884, 2.443, 5.566], [2.667, 1.331, 11.534], [0.564, 1.267, 5.481], [9.577, 2.291, 11.968], [8.22, 1.629, 8.366], [8.979, 5.849, 9.003], [4.093, 5.108, 10.538], [4.979, 0.571, 7.332], [3.121, 4.092, 7.749], [8.073, 7.432, 12.724], [0.77, 8.992, 9.894], [1.772, 7.892, 12.174], [8.508, 2.124, 5.327], [9.875, 9.178, 11.905], [9.2, 8.319, 5.944], [1.607, 7.934, 9.028], [8.0, 7.351, 5.338], [5.575, 1.071, 9.834], [5.835, 0.018, 8.585], [8.874, 7.934, 11.463], [1.862, 1.843, 8.844], [3.276, 1.653, 5.698], [4.529, 7.67, 9.153], [8.284, 2.237, 9.849], [3.267, 4.837, 9.165], [0.19, 4.291, 10.53], [2.24, 6.467, 12.869], [8.087, 4.347, 11.808], [1.062, 6.419, 9.24], [7.012, 6.582, 7.615], [10.279, 5.738, 9.953], [3.934, 6.487, 6.236], [3.087, 8.172, 9.66], [9.583, 1.3, 7.563], [5.411, 6.386, 5.542], [4.66, 1.943, 6.516], [0.157, 7.94, 5.294], [6.974, 6.236, 6.013], [1.86, 10.462, 11.828], [3.007, 1.588, 9.932], [0.338, 2.77, 11.082], [1.915, 0.639, 7.752], [9.534, 1.0, 5.96], [1.792, 3.168, 7.881], [2.84, 7.321, 5.377], [8.152, 7.243, 8.575], [7.395, 0.229, 8.178], [2.162, 9.77, 5.491], [4.149, 7.168, 7.678], [7.429, 4.682, 5.695], [3.195, 5.057, 6.461], [1.643, 8.293, 5.874], [6.735, 2.104, 11.909], [5.022, 6.441, 10.12], [9.048, 9.944, 5.693], [7.467, 2.858, 7.608], [9.93, 6.65, 11.255], [4.91, 3.7, 10.823], [8.112, 2.811, 11.392], [4.41, 3.12, 7.605], [1.981, 0.748, 6.107], [5.324, 2.102, 11.099], [0.525, 1.842, 9.76], [5.516, 8.972, 8.992], [4.177, 1.459, 12.099], [7.337, 3.072, 6.0], [9.196, 7.953, 7.547], [1.437, 8.235, 7.471], [0.972, 9.131, 11.51], [5.966, 6.361, 19.774], [0.339, 8.495, 21.043], [2.193, 0.498, 24.278], [0.441, 6.896, 24.702], [9.205, 1.042, 19.072], [2.196, 9.744, 22.693], [7.496, 3.528, 20.996], [5.694, 9.752, 22.69], [9.192, 0.499, 24.276], [5.694, 7.225, 22.891], [7.393, 7.576, 18.998], [5.693, 0.501, 24.274], [8.824, 6.292, 19.81], [9.214, 8.715, 18.952], [5.693, 1.975, 22.884], [7.331, 2.088, 19.344], [7.444, 8.338, 23.174], [7.444, 4.456, 24.647], [5.693, 5.751, 24.279], [0.445, 3.084, 23.176], [3.944, 4.455, 24.65], [0.45, 3.188, 20.956], [9.027, 5.229, 17.191], [9.139, 10.031, 20.581], [3.208, 6.71, 14.139], [3.929, 3.311, 21.066], [1.509, 0.995, 14.646], [3.634, 5.745, 20.209], [0.443, 4.454, 24.647], [9.194, 7.22, 22.881], [0.387, 0.492, 20.945], [7.446, 6.898, 24.701], [7.431, 8.647, 20.958], [7.444, 3.088, 23.173], [2.193, 7.217, 22.887], [0.673, 5.689, 20.432], [3.942, 8.336, 23.177], [9.339, 4.558, 20.558], [7.444, 9.706, 24.649], [0.442, 9.704, 24.644], [9.112, 3.724, 18.74], [2.193, 1.967, 22.886], [5.719, 0.951, 19.26], [2.091, 8.152, 19.179], [3.941, 6.897, 24.706], [5.821, 9.979, 20.527], [9.194, 1.97, 22.886], [1.655, 8.67, 16.041], [3.968, 8.95, 20.921], [0.561, 1.785, 19.352], [3.943, 3.088, 23.175], [5.525, 4.539, 20.464], [7.656, 6.585, 17.345], [2.264, 4.409, 20.593], [2.193, 5.748, 24.279], [5.693, 4.503, 22.692], [3.943, 1.647, 24.702], [3.945, 9.705, 24.651], [2.03, 9.703, 20.552], [7.442, 1.649, 24.699], [9.191, 9.748, 22.691], [7.511, 0.716, 20.942], [4.098, 7.381, 19.071], [9.194, 4.497, 22.689], [0.443, 1.645, 24.705], [1.942, 3.516, 18.751], [0.208, 7.306, 19.282], [6.332, 6.267, 14.529], [9.193, 5.75, 24.273], [0.213, 6.292, 17.498], [0.444, 8.333, 23.173], [2.196, 4.496, 22.694], [7.33, 1.897, 17.004], [3.642, 6.767, 17.35], [3.374, 10.152, 16.511], [5.463, 1.507, 15.69], [2.138, 6.203, 15.866], [7.094, 9.39, 16.287], [10.218, 2.463, 14.687], [0.918, 5.788, 13.573], [2.523, 9.426, 16.262], [6.057, 3.602, 18.898], [5.746, 5.27, 14.555], [6.378, 1.7, 16.342], [9.146, 9.103, 15.25], [0.869, 2.32, 17.278], [5.208, 4.243, 14.601], [0.617, 1.736, 14.661], [5.695, 8.733, 18.88], [8.115, 9.234, 15.754], [1.653, 3.303, 17.444], [2.108, 4.041, 16.562], [8.988, 4.9, 15.36], [9.122, 5.583, 13.267], [2.153, 0.613, 19.21]]}, "structure_after_r2SCAN": {"cell_angstrom": [10.5, 10.5, 30.0], "elements": "O O O O Si O O Si O Si O Si O O O O O Si Si O O Si Si Si O Si O O O Si O O O Si Si O O O Si O Si O O Si O Si O O Si O O O O O Si O O O O O O Si O Si Si O O O Si O O Si O O Hf O O O O O Hf O Hf Hf O O O Hf Hf O Hf Hf O O Hf Hf O O O O O O O O O Hf O O Hf Hf O O O O O O O Hf O O O Hf Hf Hf O Hf Hf O O O Hf O O O Hf O O O Hf O Hf O Hf O O O O O Dy O O O C O C C O O O C O C C O O Dy O", "tags": "11101010110011101010101001111111010100000111000000000001100111001111000111221212221211212222211111112212122121221211212111211122221221122111212211111111111111111111111", "positions_angstrom": [[3.074, 5.583, 11.671], [8.042, 8.105, 9.965], [1.7, 2.587, 11.989], [5.884, 2.443, 5.566], [2.67, 1.352, 11.528], [0.564, 1.267, 5.481], [9.566, 2.421, 12.013], [8.22, 1.629, 8.366], [8.986, 5.856, 8.991], [4.112, 5.117, 10.503], [4.979, 0.571, 7.332], [3.121, 4.092, 7.749], [8.02, 7.473, 12.672], [0.772, 9.028, 9.875], [1.726, 7.91, 12.148], [8.508, 2.124, 5.327], [9.853, 9.228, 11.882], [9.2, 8.319, 5.944], [1.619, 7.96, 9.023], [8.0, 7.351, 5.338], [5.576, 1.067, 9.843], [5.835, 0.018, 8.585], [8.84, 7.998, 11.427], [1.862, 1.843, 8.844], [3.276, 1.653, 5.698], [4.532, 7.677, 9.145], [8.317, 2.19, 9.858], [3.264, 4.844, 9.156], [0.194, 4.347, 10.563], [2.181, 6.456, 12.761], [7.989, 4.393, 11.591], [1.08, 6.447, 9.259], [7.012, 6.582, 7.615], [10.283, 5.776, 9.936], [3.934, 6.487, 6.236], [3.095, 8.182, 9.667], [9.583, 1.3, 7.563], [5.411, 6.386, 5.542], [4.66, 1.943, 6.516], [0.157, 7.94, 5.294], [6.974, 6.236, 6.013], [1.865, 10.48, 11.822], [3.012, 1.601, 9.931], [0.351, 2.822, 11.102], [1.915, 0.639, 7.752], [9.534, 1.0, 5.96], [1.792, 3.168, 7.881], [2.84, 7.321, 5.377], [8.152, 7.243, 8.575], [7.395, 0.229, 8.178], [2.162, 9.77, 5.491], [4.149, 7.168, 7.678], [7.429, 4.682, 5.695], [3.195, 5.057, 6.461], [1.643, 8.293, 5.874], [6.736, 2.121, 11.91], [5.043, 6.443, 10.098], [9.048, 9.944, 5.693], [7.467, 2.858, 7.608], [9.893, 6.714, 11.213], [4.912, 3.707, 10.821], [8.092, 2.828, 11.344], [4.41, 3.12, 7.605], [1.981, 0.748, 6.107], [5.322, 2.107, 11.091], [0.534, 1.881, 9.789], [5.519, 8.975, 8.987], [4.177, 1.475, 12.102], [7.337, 3.072, 6.0], [9.196, 7.953, 7.547], [1.437, 8.235, 7.471], [0.952, 9.171, 11.486], [5.401, 6.111, 19.335], [-0.261, 8.298, 20.622], [1.592, 0.288, 23.847], [-0.161, 6.687, 24.272], [8.547, 0.761, 18.604], [1.595, 9.535, 22.263], [6.905, 3.299, 20.568], [5.092, 9.542, 22.26], [8.591, 0.289, 23.845], [5.092, 7.015, 22.46], [6.824, 7.296, 18.497], [5.092, 0.292, 23.844], [8.246, 6.03, 19.365], [8.64, 8.442, 18.52], [5.092, 1.765, 22.454], [6.695, 1.827, 18.915], [6.843, 8.129, 22.743], [6.842, 4.246, 24.216], [5.091, 5.541, 23.848], [-0.157, 2.874, 22.745], [3.343, 4.246, 24.22], [-0.138, 2.954, 20.546], [8.601, 4.92, 16.818], [8.529, 9.782, 20.133], [3.04, 6.626, 14.114], [3.33, 3.069, 20.644], [0.331, 0.274, 14.312], [3.054, 5.512, 19.85], [-0.158, 4.244, 24.217], [8.592, 7.01, 22.451], [-0.254, 0.293, 20.488], [6.845, 6.689, 24.27], [6.846, 8.393, 20.518], [6.843, 2.879, 22.743], [1.592, 7.007, 22.457], [0.093, 5.465, 20.064], [3.341, 8.127, 22.747], [8.764, 4.328, 20.155], [6.842, 9.497, 24.218], [-0.16, 9.494, 24.214], [8.684, 3.415, 18.363], [1.592, 1.758, 22.456], [5.112, 0.683, 18.811], [1.507, 7.948, 18.783], [3.34, 6.687, 24.275], [5.235, 9.716, 20.089], [8.593, 1.76, 22.456], [1.167, 8.276, 15.67], [3.368, 8.754, 20.503], [-0.13, 1.588, 18.884], [3.341, 2.878, 22.745], [4.931, 4.308, 20.041], [7.187, 6.26, 16.883], [1.674, 4.156, 20.147], [1.591, 5.538, 23.849], [5.091, 4.293, 22.262], [3.341, 1.438, 24.271], [3.343, 9.496, 24.22], [1.418, 9.524, 20.104], [6.841, 1.439, 24.269], [8.589, 9.538, 22.26], [6.901, 0.475, 20.52], [3.522, 7.153, 18.717], [8.593, 4.287, 22.259], [-0.158, 1.436, 24.275], [1.323, 3.255, 18.33], [-0.348, 7.066, 18.887], [6.082, 5.802, 13.978], [8.592, 5.54, 23.843], [-0.248, 5.997, 17.173], [-0.157, 8.124, 22.742], [1.594, 4.286, 22.264], [6.7, 1.739, 16.587], [3.146, 6.476, 17.037], [2.976, 9.701, 15.981], [5.004, 1.105, 15.125], [1.684, 5.847, 15.54], [6.842, 9.084, 16.174], [8.684, 1.112, 14.566], [0.813, 5.723, 13.373], [2.089, 8.989, 15.809], [5.461, 3.359, 18.486], [5.361, 4.955, 14.297], [5.827, 1.417, 15.857], [8.873, 8.442, 15.252], [0.312, 2.057, 16.799], [4.684, 4.071, 14.64], [-0.738, 0.704, 14.422], [5.13, 8.474, 18.454], [7.853, 8.758, 15.69], [1.139, 2.997, 17.003], [1.707, 3.684, 16.165], [8.85, 4.524, 15.028], [8.989, 5.56, 13.062], [1.496, 0.42, 18.758]]}, "notes_on_the_results": {"known_limit": "Where our DFT code holds a lanthanide's 4f shell in the core, it uses pslibrary's PAW files with an added f projector. That projector was set by agreement with VASP, so a repeat in VASP isn't wholly independent. "}, "run_times": ["melt and quench of 2 cells with the learned potential PET-MAD, 64 runs (167 atoms): 2,157 to 5,094 s each on 4 vCPUs (AMD EPYC, Intel Xeon).", "r²SCAN relaxation in our DFT code, 122 runs (167 atoms): 182 to 1,385 s each on 16 vCPUs (AMD EPYC, Intel Xeon).", "HSE06 single point in our DFT code, 4 runs (167 atoms): 470 to 719 s each on 16 vCPUs (AMD EPYC).", "r²SCAN relaxation in our DFT code (167 atoms): 643 s on 16 vCPUs (AMD EPYC)."]}